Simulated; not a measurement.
{"formula": "Rb2NaMoCl6", "space_group": "Fm-3m", "property": "refractive index and optical absorption", "method": {"name": "r²SCAN+U+rVV10 by independent particles, moved to HSE06's gap, without excitons, local fields, phonons or spin–orbit coupling", "program": "dft", "known_error": "We have no test on magnets, and in our tests on 54 other crystals with direct gaps over 1.2 eV, it missed the refractive index measured below the gap by 3% on average."}, "notes": ["In a magnet one shift for all transitions is crude, and those within an ion's own shell, which colour many such crystals, are missing. Its magnetic order, with its orbitals, has less symmetry than the given structure, and so adds to any difference between polarisations. Domains, or warmth, would average that part out.", "The onsets share the error of HSE06's gap. In our one test on a magnet of a 4d or 5d metal HSE06's gap was about 2 eV wider than the measured one, and in 44 magnetic insulators of 3d metals it missed by 0.7 eV on average.", "The remaining notes are on the crystal's structure and ground state.", "r²SCAN+U+rVV10 can choose the wrong magnetic order, or give one to a crystal that really has none."], "caution": "Some of these results are doubtful; see the notes after them.", "structure": {"cell": {"a": 10.241}, "sites": [["Rb", "8c", 0.25, 0.25, 0.25], ["Na", "4a", 0, 0, 0], ["Mo", "4b", 0.5, 0.5, 0.5], ["Cl", "24e", 0.26, 0, 0]], "relaxed_in": "r²SCAN+U+rVV10 (U = 2.7 eV on Mo)", "starting_structure": "a calculated one from the Materials Project"}, "values": {"refractive_index_at_long_wavelengths": 1.76, "electronic_permittivity": 3.11, "refractive_index_at_589_nm": 1.8, "abbe_number": 30, "onset_of_direct_absorption_at_1_per_μm_eV": 4.55, "onset_above_band_gap_eV": 1.0, "onset_of_direct_absorption_at_10_per_μm_eV": 4.62, "direct_absorption_at_589_nm_per_μm": 0, "efficiency_of_an_ideal_solar_cell_0.5_μm_thick_by_direct_absorption_percent": 0.0}, "ground_state": {"method": "r²SCAN+U+rVV10", "program": "dft", "energy_above_hull_meV_per_atom": 0, "magnetic_order": "antiferromagnetic"}, "notes_on_the_results": {"notes": ["Every transition is moved up by 0.11 eV, which makes the least direct gap 3.64 eV, as in HSE06. The band gap in HSE06 is 3.55 eV, and without phonons nothing is absorbed between the two.", "The transition across r²SCAN+U+rVV10's least direct gap is forbidden or nearly so: its Kane energy 2|p|²/m is under 0.01 eV. The first transition at that point whose mean Kane energy is 1 eV or more lies 1.44 eV higher.", "Direct absorption that is under 1 per μm, but can still matter in a thick piece, begins at the least direct gap of 3.64 eV.", "The polarisations' onsets lie close together: their spread, from where one reaches 1 per μm to where all do, is 0.01 eV.", "Up to 11 eV, the mean ε₂, smoothed by 0.1 eV, has 5 peaks, of which the lowest in energy and the most prominent are 0.33 at 4.6 eV, 2.7 at 5.8 eV, 3.4 at 6.8 eV and 4.1 at 9.3 eV.", "The order of its spins splits polarisations that the given structure makes alike, so the spread of the onsets is unsure, and the birefringence may owe something to that order.", "The remaining notes are on the crystal's structure and ground state.", "The gap in r²SCAN+U+rVV10 may be too narrow, but a U on Mo or W can also open a gap in a crystal that is really a metal."]}, "run_times": {"this_property": ["HSE06 single point with band energies (20 atoms, 18 k-points, bands at 5 k-points, spin-polarised): 52 s on 16 vCPUs (AMD EPYC).", "PBEsol+U single point (20 atoms, 4 k-points, spin-polarised): 6 s on 4 vCPUs (AMD EPYC 9R45).", "HSE06 single point (20 atoms, 18 k-points, spin-polarised): 2.0 min on 16 vCPUs (AMD EPYC).", "r²SCAN+U+rVV10 single point with independent-particle optics (20 atoms, 108 k-points, 189 bands, k·p interpolation between the k-points, spin-polarised): 68 s on 16 vCPUs (Intel Xeon).", "r²SCAN+U+rVV10 single point with independent-particle optics (20 atoms, 108 k-points, 1 k-point for the optics, 58 empty bands, spin-polarised): 23 s on 16 vCPUs (AMD EPYC).", "Together these used 71 vCPU-minutes."]}}